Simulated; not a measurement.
{"formula": "BaIn2O4", "space_group": "P2_1/m", "property": "point defect", "of": {"defect": "K on Ba's site"}, "method": {"name": "HSE06 supercell at one k-point, with the atoms held where r²SCAN left them after a search in PBEsol, and corrected for its size", "program": "VASP 6.6.1, with our DFT code for the band gap and the permittivities, and pydefect 0.10.1 for the correction", "known_error": "Only two deep acceptors' levels were checked, which were 0.06 and 0.13 eV deeper than measured; it binds localised holes less deeply than our study in r²SCAN, by up to 2 eV in the widest gaps."}, "notes": ["Charges from +1 to −1 were calculated, in a supercell of 70 atoms whose images lie 10.2 Å apart. There, at one mean-value k-point, away from Γ, VASP relaxed ten defect structures with PBEsol, and then, with r²SCAN, the best at each charge that the defect held. A relaxation stops, often at its first step in the second functional, once it is predicted to gain under 4 meV more in the first or 8 meV in the second, and that gain is counted. One that runs out of steps may have up to 50 meV left. The size correction (after Kumagai and Oba) uses a static permittivity of 10.5 to 13.6 by axis.", "Only the nearest neighbours are listed, so longer bonds may be left out.", "The remaining notes are on the crystal's structure and ground state.", "The gap in r²SCAN is typically 20 to 30% too narrow, by our tests."], "caution": "Some of these results are doubtful; see the notes after them.", "structure": {"cell": {"a": 6.379, "b": 4.352, "c": 8.09, "beta": 101.19}, "sites": [["Ba", "2e", 0.2315, 0.25, 0.4267], ["In", "2e", 0.3457, 0.25, 0.8684], ["In", "2e", 0.8442, 0.25, 0.8883], ["O", "2e", 0.0396, 0.25, 0.6946], ["O", "2e", 0.1454, 0.25, 0.0702], ["O", "2e", 0.5593, 0.25, 0.6895], ["O", "2e", 0.6376, 0.25, 0.0693]], "relaxed_in": "r²SCAN", "starting_structure": "a calculated one from the Open Quantum Materials Database"}, "values": {"host_band_gap_eV": 3.7, "stable_charges": [0, -1], "further_charges_may_be_stable": true, "transition_levels": [{"charges": "0/-1", "above_valence_band_eV": null, "below_conduction_band_eV": null}]}, "ground_state": {"method": "r²SCAN", "program": "our DFT code", "energy_above_hull_meV_per_atom": 0, "magnetic_order": "none"}, "notes_on_the_results": {"notes": ["VASP then ran HSE06 on two of the defect's structures and on the perfect cell, with the atoms held. Those are the states that were stable in r²SCAN or might become so, and the hybrid hasn't tested any other charge. The valence-band top is the perfect cell's highest level, moved by r²SCAN's step from its k-point to the true top, and the gap of 3.7 eV is HSE06's by our DFT code.", "As the Fermi level rises through the gap, the defect's charge goes from 0 to −1. (0/−1) isn't settled: at a charge of 0, the study in r²SCAN, with self-interaction taken out, traps its hole, and the hybrid binds it less than that study does, and by under 0.6 eV if at all, on a structure from that study. It isn't known whether the defect can turn positive.", "Counting from the valence-band top, the study from r²SCAN's energies, in the same gap, has (0/−1) at 0.78 eV. That study's energy at a charge of 0 isn't plain r²SCAN's, whose self-interaction tends to spread a carrier. The trapped hole's energy is taken from its orbital, as calculated in the same structure without that carrier.", "At a charge of −1, it has 7 O at 2.73 to 2.94 Å and 2 In at 3.26 Å, where Ba had 7 O at 2.68 to 2.83 Å and 2 In at 3.31 Å.", "With self-interaction taken out, the study in r²SCAN traps a hole 0.78 eV from the valence-band top, at a charge of 0. Methods can differ by half an eV or more on such a carrier, even on one structure.", "These further numbers aren't settled. A state at a charge of 0 isn't counted, since a carrier is bound less than in r²SCAN with its self-interaction taken out. If it is counted, then by HSE06's own states, at 0 and −1, (0/−1) lies 0.40 eV above the valence-band top.", "No starting structure put a second hole into the first one's distortion, so a state with two may lie lower than any here, which would deepen its level or add one.", "HSE06 often makes so wide a gap too narrow, by a few tenths of an eV or, in the widest, by over 2 eV, so levels may lie further from one edge or both than is given, and one just inside the true gap may be missed."]}, "run_times": {"this_property": ["Our DFT code, r²SCAN single point (14 atoms, 48 k-points): 9 s on 4 vCPUs (AMD EPYC).", "Our DFT code, HSE06 single point with band energies (14 atoms, 50 k-points, bands at 1 k-point): 73 s on 16 vCPUs (AMD EPYC).", "Our DFT code, r²SCAN single point with band energies (14 atoms, 80 k-points, bands at 4 k-points): 11 s on 4 vCPUs (AMD EPYC).", "Our DFT code, r²SCAN DFPT Γ-point phonons, permittivity and Born charges with their ground state (14 atoms, 72 k-points, further k-points of its own for the field's response): 38 s on 16 vCPUs (AMD EPYC).", "pydefect, finite-size charge corrections, 19 runs: 2 to 4 s each on 4 vCPUs (AMD EPYC), summing to 56 s.", "Its runs, timed or not, include those on the perfect crystal, and the semilocal search for the defect's structures."]}}